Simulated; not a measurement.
{"formula": "Cd(CH4N2S)2(SCN)2·2H2O", "space_group": "P-1", "property": "point defect", "of": {"defect": "S vacancy", "site": ["S", "2i", 0.2424, 0.6621, 0.0414]}, "method": {"name": "r²SCAN+rVV10 supercell at one k-point, searched from several starting structures in PBEsol, corrected for its size, and set against HSE06's band edges", "program": "VASP 6.6.1, with our DFT code for the band edges and the permittivity, and pydefect 0.10.1 for the correction", "known_error": "Seven anion vacancies' levels were 0.6 eV from measured ones on average; formation energies were 0.5 eV off for Schottky and Frenkel pairs, nearly all in halides, and a like calculation of neutral oxygen vacancies was 0.8 eV off."}, "notes": ["Charges from +2 to −2 were calculated, in a supercell of 116 atoms whose images lie 10.3 Å apart. There, at one mean-value k-point, away from Γ, VASP relaxed ten defect structures with PBEsol, and then, with r²SCAN+rVV10, the best at each charge that the defect held. A relaxation stops, often at its first step in the second functional, once it is predicted to gain under 4 meV more in the first or 8 meV in the second, and that gain is counted. One that runs out of steps may have up to 50 meV left. The size correction (after Kumagai and Oba) uses a static permittivity of 4.7 to 6.5 by axis.", "The remaining notes are on the crystal's structure and ground state.", "The gap in r²SCAN+rVV10 is typically 20 to 30% too narrow, by our tests."], "caution": "Some of these results are doubtful; see the notes after them.", "structure": {"cell": {"a": 5.76, "b": 7.15, "c": 8.66, "alpha": 75.14, "beta": 77.95, "gamma": 89.74}, "sites": [["Cd", "1a", 0, 0, 0], ["C", "2i", 0.0767, 0.2039, 0.5646], ["C", "2i", 0.4949, 0.2272, 0.0258], ["O", "2i", 0.3088, 0.5721, 0.6831], ["N", "2i", 0.1527, 0.8458, 0.4002], ["N", "2i", 0.1701, 0.3281, 0.4224], ["N", "2i", 0.3062, 0.1471, 0.0765], ["H", "2i", 0.0651, 0.3797, 0.3423], ["H", "2i", 0.2255, 0.9452, 0.2947], ["H", "2i", 0.2567, 0.7861, 0.4793], ["H", "2i", 0.2858, 0.593, 0.7922], ["H", "2i", 0.3061, 0.4312, 0.6999], ["H", "2i", 0.3475, 0.3639, 0.39], ["S", "2i", 0.2424, 0.6621, 0.0414], ["S", "2i", 0.2591, 0.1133, 0.6981]], "relaxed_in": "r²SCAN+rVV10", "starting_structure": "a measured one from the Crystallography Open Database"}, "values": {"host_band_gap_eV": 4.73, "stable_charges": [0], "further_charges_may_be_stable": true, "transition_levels": [], "formation_energy_with_fermi_level_at_valence_band_top_eV": {"0": 1.33}, "formation_energy_with_fermi_level_in_mid_gap_eV": 1.33, "growth_for_these_energies": {"chemical_potentials_from_elements_at_0_K_eV": {"S": 0.0}, "in_equilibrium_with": ["the phases into which the crystal would decompose, in its place", "elemental C", "elemental S", "solid C₃H₆N₆"]}}, "ground_state": {"method": "r²SCAN+rVV10", "program": "our DFT code", "energy_above_hull_meV_per_atom": 88, "magnetic_order": "none"}, "notes_on_the_results": {"notes": ["Aligned by the mean electrostatic potential, HSE06's valence-band top lies 0.42 eV below r²SCAN+rVV10's, and its conduction-band bottom 0.37 eV above r²SCAN+rVV10's, whose gap is 3.94 eV with the supercell's settings. Unless it is said below, a deep level stays put while those edges move, so its depth changes by that edge's shift.", "At a charge of 0, its nearest C (at first 1.63 Å away) moves about 0.25 Å inwards. At a charge of −2, one Cd atom nearby moves 1.6 Å towards the site, and then has 4 N at 2.90 to 3.62 Å, 5 H at 2.92 to 3.20 Å, 1 C at 2.97 Å, 3 S at 3.31 to 3.76 Å and 2 O at 3.45 to 3.67 Å.", "By these energies the crystal can't form from H₂, N₂ and O₂ at 1000 K and 1 bar (−0.71 eV for H, −1.03 eV for N and −1.10 eV for O), so, of the growths that its competing phases allow, the one that needs the least of those gases is taken, whether or not it is the best. These energies put the crystal 86 meV per atom above its competing phases of other formulas, so it is taken as level with them, which narrows the chemical potentials' range or fixes them.", "The following capture's numbers are only for information, and aren't settled, since the energy of one of its two charges isn't. At a charge of −2 the defect can capture a hole from the valence-band top, which frees 3.97 eV. The atoms then move, by 11.6 amu^½ Å in mass-weighted distance, and give 1.30 eV to phonons, so the emission peaks at 2.66 eV. Of that relaxation, 0.21 eV is the correction for the cell's size, mostly for the ions' polarisation beyond it. The motion and its forces are only those within the cell. By the forces that set off that motion, the phonons' mean energy is 46 meV, and so the Huang–Rhys factor is 28. That makes the band 0.58 eV wide at half its height in the cold, and 0.68 eV at 300 K. The two states' parabolas cross 1.4 eV up, which is the classical barrier to capture without light. Any error in HSE06's gap passes into these energies. This capture is at the level (−1/−2), 3.97 eV above the valence-band top and 0.77 eV below the conduction-band bottom. That isn't among the levels above, since the state at a charge of −1 misses being stable by 0.05 eV where it comes nearest. In that state, with one unpaired electron and 53% of the atoms' spin on one Cd, its nearest C (at first 1.63 Å away) moves about 0.1 Å outwards.", "It didn't settle on every site, so a lower one may have been missed.", "At a charge of −2, but for the move of the conduction-band bottom to HSE06's, electrons are bound hardly more deeply than in the perfect crystal, if at all, and may lie on the host. So that charge isn't counted. Whether a charge more negative than 0 is stable isn't known, since that turns on an energy that this method can't give.", "These numbers aren't settled, and are only for information. With the Fermi level at the valence-band top, the formation energy came out at 5.40 eV at a charge of −1 and 9.36 eV at −2. Counted from the valence-band top, the runs put the level (0/−2) at 4.02 eV.", "No growth is in equilibrium with so unstable a crystal. Its own atoms' chemical potentials are on average 0.09 eV higher than those that are used, and one element's may be many times that, which would shift the formation energies, but not the levels.", "Only the nearest neighbours are listed, so longer bonds may be left out. HSE06 often makes so wide a gap too narrow, by a few tenths of an eV or, in the widest, by over 2 eV, so levels may lie further from one edge or both than is given, and one just inside the true gap may be missed. The edges' error also passes into the formation energies of charged states, and of those with a shallow or localised carrier.", "The remaining notes are on the crystal's structure and ground state.", "Its volume ends 5% smaller than in the measured structure from which it began. The calculation leaves out thermal and zero-point expansion."]}, "run_times": {"this_property": ["Our DFT code, r²SCAN single point, 2 runs (29 atoms): 7 s (36 k-points) and 13 s (128 k-points) on 16 vCPUs (AMD EPYC).", "Our DFT code, r²SCAN single point with band energies, 4 runs (29 atoms, 36 k-points): from 8 s (bands at 45 k-points) to 11 s (bands at 71 k-points) on 16 vCPUs (AMD EPYC), summing to 38 s.", "Our DFT code, HSE06 single point with band energies (29 atoms, 18 k-points, bands at 5 k-points): 1.9 min on 16 vCPUs (AMD EPYC).", "Our DFT code, r²SCAN single point with band energies (29 atoms, 60 k-points, bands at 4 k-points): 8 s on 16 vCPUs (AMD EPYC).", "Our DFT code, r²SCAN DFPT Γ-point phonons, permittivity and Born charges with their ground state (29 atoms, 36 k-points, further k-points of its own for the field's response): 68 s on 16 vCPUs (AMD EPYC).", "pydefect, finite-size charge corrections, 11 runs: 2 to 4 s each on 4 vCPUs, summing to 28 s.", "Its runs, timed or not, include those on the perfect crystal, and any on an element, but not those behind its hull of competing phases."]}}